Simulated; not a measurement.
{"formula": "Ti2NiPdGe2", "space_group": "Pm", "property": "refractive index and optical absorption", "method": {"name": "r²SCAN by independent particles, moved to HSE06's gap, without excitons, local fields, phonons or spin–orbit coupling", "program": "dft", "known_error": "In our tests on 54 crystals with direct gaps over 1.2 eV, it missed the refractive index measured below the gap by 3% on average, while Abbe numbers were about a quarter too high, and absorption near the edge was often only half the measured."}, "notes": ["The onsets share the error of HSE06's gap. In our tests on eight compounds of Cr, Fe, Co or Ni without moments, HSE06's gap was always wider than the measured one, by 0.5 to 2.3 eV, about as much as it lay above plain r²SCAN's.", "The remaining notes are on the crystal's structure and ground state.", "In an intermetallic compound, boride, carbide or silicide of a transition metal, the gap in r²SCAN can be too wide as well as too narrow."], "structure": {"cell": {"a": 7.089, "b": 4.067, "c": 13.54, "beta": 99.58}, "sites": [["Ti", "1a", 0, 0, 0], ["Ti", "1a", 0.2394, 0, 0.7492], ["Ti", "1a", 0.4872, 0, 0.502], ["Ti", "1a", 0.7451, 0, 0.2426], ["Ti", "1b", 0.0072, 0.5, 0.5049], ["Ti", "1b", 0.2447, 0.5, 0.2417], ["Ti", "1b", 0.5033, 0.5, 0.0045], ["Ti", "1b", 0.7641, 0.5, 0.7578], ["Ni", "1a", 0.1847, 0, 0.5657], ["Ni", "1a", 0.688, 0, 0.0619], ["Ni", "1a", 0.9416, 0, 0.8166], ["Ni", "1b", 0.1864, 0.5, 0.0605], ["Pd", "1a", 0.4318, 0, 0.309], ["Pd", "1b", 0.4379, 0.5, 0.8147], ["Pd", "1b", 0.6865, 0.5, 0.5671], ["Pd", "1b", 0.9358, 0.5, 0.3105], ["Ge", "1a", 0.1234, 0, 0.3822], ["Ge", "1a", 0.3708, 0, 0.1169], ["Ge", "1a", 0.6369, 0, 0.88], ["Ge", "1a", 0.8834, 0, 0.6318], ["Ge", "1b", 0.1202, 0.5, 0.879], ["Ge", "1b", 0.3634, 0.5, 0.6249], ["Ge", "1b", 0.6235, 0.5, 0.377], ["Ge", "1b", 0.8733, 0.5, 0.118]], "relaxed_in": "r²SCAN", "starting_structure": "a calculated one from the Open Quantum Materials Database"}, "values": {"refractive_index_at_long_wavelengths": 4.46, "electronic_permittivity": 19.9, "refractive_index_at_589_nm": 5.65, "refractive_index_at_589_nm_by_polarisation": {"nearly perpendicular to the ab plane": 5.35, "at 4° from a": 5.78, "along b": 5.83}, "birefringence_at_long_wavelengths": 0.073, "birefringence_at_589_nm": 0.477, "abbe_number": null, "onset_of_direct_absorption_at_1_per_μm_eV": 1.37, "onset_above_band_gap_eV": 0.8, "onset_of_direct_absorption_at_10_per_μm_eV": 1.65, "direct_absorption_at_589_nm_per_μm": 54, "efficiency_of_an_ideal_solar_cell_0.5_μm_thick_by_direct_absorption_percent": 9.8}, "ground_state": {"method": "r²SCAN", "program": "dft", "energy_above_hull_meV_per_atom": 48, "magnetic_order": "none"}, "notes_on_the_results": {"notes": ["Every transition is moved up by 0.18 eV, which makes the least direct gap 0.72 eV, as in HSE06. The band gap in HSE06 is 0.57 eV, and without phonons nothing is absorbed between the two.", "The transition across r²SCAN's least direct gap, at Γ, is forbidden or nearly so: its Kane energy 2|p|²/m is under 0.01 eV. The first transition at that point whose mean Kane energy is 1 eV or more lies 1.12 eV higher.", "Direct absorption that is under 1 per μm, but can still matter in a thick piece, begins at the least direct gap of 0.72 eV.", "Some polarisation reaches 1 per μm at 1.33 eV, and at 1.43 eV all of them do, a spread of 0.10 eV. The first polarisation lies at 34° from c and the last at 39° from a, 86° apart.", "Up to 8 eV, the mean ε₂, smoothed by 0.1 eV, has peaks of 32 at 2.4 eV, 19 at 4.6 eV and 9.4 at 6.4 eV.", "Light of 589 nm lies above the direct gap, so the index there is the real part of a complex one, which we haven't tested and which can change fast with the wavelength. The mean index doesn't rise from 656 nm to 486, where it is 6.17 and 4.36, so it has no Abbe number.", "Sunlight (AM1.5G) offers 63.8 mA/cm² above the band gap of 0.57 eV, of which a film 500 nm thick on a mirror, with no reflection at its front, absorbs 36.7 by direct transitions. With only the radiative loss of a perfect absorber with that gap, a film's efficiency would be 9.8%."]}, "run_times": {"this_property": ["HSE06 single point with band energies (24 atoms, 40 k-points, bands at 3 k-points): 78 s on 32 vCPUs (Intel Xeon).", "r²SCAN single point with independent-particle optics (24 atoms, 100 k-points, 50-point k-mesh for the optics, 335 bands, k·p interpolation between the k-points): 1.8 min on 16 vCPUs (AMD EPYC).", "r²SCAN single point with independent-particle optics (24 atoms, 100 k-points, 1 k-point for the optics, 112 empty bands): 1.8 min on 16 vCPUs (AMD EPYC).", "Together these used 99 vCPU-minutes."]}}